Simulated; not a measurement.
{"formula": "Sn2Ge4Te7", "space_group": "R-3m", "property": "Mössbauer parameters", "of": {"nucleus": "119Sn"}, "method": {"name": "r²SCAN+rVV10", "program": "dft", "known_error": "In our tests its isomer shifts missed 27 measured ones by 0.12 mm/s on average, and its splittings were typically a quarter off, and too large for tin(II)."}, "notes": ["The parameters are for atoms at rest. Velocities are for the γ ray of 23.87 keV. The splitting has the sign of eQVzz, for the excited level's tabulated quadrupole moment Q of −132 mb (Stone, IAEA, INDC(NDS)-0833, 2021).", "The isomer shift is against CaSnO₃ or SnO₂, from the density at the nucleus by a straight line that is fitted to the measured shifts of 27 sites. How well it ranks similar crystals hasn't been tested.", "Spin–orbit coupling is left out, which can move the gradients at and beside Sn and Te. In our tests it moved some heavy elements' by next to nothing, and Bi's in Bi₂Se₃ by over half."], "structure": {"cell": {"a": 4.166, "c": 74.665}, "sites": [["Sn", "6c", 0, 0, 0.3068], ["Ge", "6c", 0, 0, 0.0781], ["Ge", "6c", 0, 0, 0.4608], ["Te", "3a", 0, 0, 0], ["Te", "6c", 0, 0, 0.1466], ["Te", "6c", 0, 0, 0.2354], ["Te", "6c", 0, 0, 0.3836]], "relaxed_in": "r²SCAN+rVV10", "starting_structure": "a calculated one, made by putting other elements into a structure from the Materials Project or the Crystallography Open Database and relaxing it with the learned potential PET-OMat"}, "values": {"sites": {"Sn": {"isomer_shift_mm_per_s": 2.88, "quadrupole_splitting_mm_per_s": null}}}, "ground_state": {"method": "r²SCAN+rVV10", "program": "dft", "energy_above_hull_meV_per_atom": 27, "magnetic_order": "none"}, "notes_on_the_results": {"notes": ["At Sn the calculation gives a quadrupole splitting of 0.00 mm/s, from Vzz = +0.037 along c and η = 0 (a coarser mesh of k-points changes it by 0.01 mm/s), with Vzz in 10²¹ V/m². The mesh changes the quadrupole splitting by more than its size, so it isn't given as a value.", "By Löwdin's projections, Sn's valence shell holds 1.72 s and 2.16 p electrons, of which the p orbital along the axis of Vzz holds 0.72 electrons, and the two across it 0.72 each on average. These counts move charge from anions to cations, so they compare only between sites with like neighbours, and to about 0.03 electron. In our tests an imbalance of under 0.2 electron followed the gradient poorly. In a few test crystals an s electron was worth about +3.6 mm/s of shift, and a p electron −0.4."]}, "run_times": {"this_property": ["r²SCAN+rVV10 single point with electric field gradients, 2 runs (13 atoms): 13 s (512 k-points) and 18 s (361 k-points) on 16 vCPUs (AMD EPYC).", "r²SCAN+rVV10 single point (13 atoms, 361 k-points): 16 s on 16 vCPUs (AMD EPYC).", "Together these used 13 vCPU-minutes."]}}